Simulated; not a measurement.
{"formula": "HfZn2Ge", "space_group": "P4/mmm", "property": "relaxed structure and formation energy", "method": {"name": "r²SCAN", "program": "dft", "known_error": "On alloys and other crystals with few anions or none in our tests, it missed measured formation enthalpies by 0.05 eV per atom and volumes by 1.5% on average. Its competing phases and elements may have used any of our builds. Put on one zero, their energies agreed within 0.13 meV per atom in nine of ten, but about one magnetic run in fifty ended in another state."}, "notes": ["A learned potential took the relaxation's first steps, and DFT finished it. No distortion of lower symmetry was looked for, except any that an order of spins or orbitals brings, so the crystal may be unstable against one.", "The values with spin–orbit coupling rest on a further run, with no atom moved. All the others leave it out.", "The hull is built from a list of measured and predicted phases of these elements, in the same method. Most of those were relaxed by a learned potential and then loosely by DFT, which in a few left the potential's cell as it was.", "In our tests the cohesive energies of 22 transition metals missed by 0.4 eV per atom on average, and a compound carries its elements' errors in proportion.", "The states at the Fermi level are averaged over about 0.1 eV.", "The formation energy is relative to hcp Hf, hcp Zn and diamond Ge.", "Our list of phases has no other structure of this formula, so none was compared."], "structure": {"cell": {"a": 3.932, "c": 4.153}, "sites": [["Hf", "1a", 0, 0, 0], ["Zn", "2e", 0, 0.5, 0.5], ["Ge", "1c", 0.5, 0.5, 0]], "relaxed_in": "r²SCAN", "before_relaxation": {"source": "a calculated one, made by putting other elements into a structure from the Materials Project or the Crystallography Open Database and relaxing it with the learned potential PET-OMat", "space_group": "P4/mmm", "cell": {"a": 3.952, "c": 4.217}, "sites": [["Hf", "1a", 0, 0, 0], ["Zn", "2e", 0, 0.5, 0.5], ["Ge", "1c", 0.5, 0.5, 0]]}}, "values": {"formation_energy_eV_per_atom": -0.311, "energy_above_hull_meV_per_atom": 37, "cohesive_energy_eV_per_atom": 3.61, "band_gap_eV": 0.0, "states_at_fermi_level_per_eV_per_atom": 0.34, "unenhanced_sommerfeld_coefficient_mJ_per_K2_per_mol_of_atoms": 0.8, "density_g_per_cm3": 9.87, "volume_Å3_per_atom": 16.06, "magnetic_order": "none", "formation_energy_with_spin_orbit_eV_per_atom": -0.309, "band_gap_with_spin_orbit_eV": 0.0, "states_at_fermi_level_with_spin_orbit_per_eV_per_atom": 0.33, "dimensions_of_bonding": 3, "is_polar": false, "nearest_neighbours_Å": {"Hf–Ge": 2.78, "Zn–Zn": 2.78}, "neighbours": {"Hf": "4 Ge at 2.78 Å and 8 Zn at 2.86 Å [cuboctahedron]", "Zn": "4 Zn at 2.78 Å, 4 Hf at 2.86 Å and 4 Ge at 2.86 Å [cuboctahedron]", "Ge": "4 Hf at 2.78 Å and 8 Zn at 2.86 Å [cuboctahedron]"}, "shortest_distances_of_other_pairs_Å": {"Hf–Hf": 3.93, "Ge–Ge": 3.93}, "lowest_mixture_of_other_formulas": [{"formula": "HfZnGe", "space_group": "I4/mmm", "share_of_atoms": 0.512, "formation_energy_eV_per_atom": -0.463, "structure_is_by_analogy": true}, {"formula": "Hf5Zn39", "space_group": "C2/m", "share_of_atoms": 0.349, "formation_energy_eV_per_atom": -0.155, "structure_is_by_analogy": true}, {"formula": "Hf2ZnGe4", "space_group": "Cmcm", "share_of_atoms": 0.139, "formation_energy_eV_per_atom": -0.407, "structure_is_by_analogy": true}], "energy_above_that_mixture_meV_per_atom": 37}, "notes_on_the_results": {"notes": ["No lower state came from starting with parallel spins."]}, "run_times": {"relaxation_and_ground_state": ["The learned potential PET-MAD, first guess at the structure, which DFT may not use (4 atoms): 13 s on 4 vCPUs (AMD EPYC).", "r²SCAN single point, 4 runs (4 atoms): from 5 s (490 k-points, light settings) to 8 s (490 k-points, spin-polarised, light settings) on 4 vCPUs (AMD EPYC), summing to 27 s.", "r²SCAN relaxation (4 atoms, 588 k-points, 6 steps): 11 s on 4 vCPUs (AMD EPYC).", "r²SCAN relaxation (4 atoms, 3,168 k-points, 5 steps): 14 s on 16 vCPUs (AMD EPYC).", "r²SCAN single point with band energies (4 atoms, 686 k-points, bands at 292 k-points): 12 s on 4 vCPUs (AMD EPYC).", "r²SCAN single point with density of states (4 atoms, 2,662 k-points): 18 s on 4 vCPUs (AMD EPYC).", "r²SCAN+SOC single point with density of states (4 atoms, 2,662 k-points): 18 s on 16 vCPUs (AMD EPYC).", "Together these used 14 vCPU-minutes."]}}